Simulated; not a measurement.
{"formula": "BaPd3Au9", "space_group": "C2/m", "property": "orbital make-up of the electronic states", "method": {"name": "r²SCAN, with Löwdin's projections of the states", "program": "our DFT code", "known_error": "In our tests on 61 crystals, our DFT code and VASP agreed within 0.05 eV on a centre and 1 point on a share nine times in ten, but another choice of orbitals often changes a share by 10 to 60% of itself, and typically moves a centre by 0.1 eV, or by 0.3 for an early metal's d and 0.7 for a metal's p."}, "notes": ["Our DFT code projects the states on free atoms' orbitals, made orthogonal by Löwdin's method, and our own script averages over energy, so counts and shares are approximate.", "A shell's centre is the mean energy of the middle 80% of its filled states, over all its element's atoms, and its marks are the means around their 10% and 90% points. Its count includes its share of the bonds, so a formally empty shell has one too.", "Energies are from the Fermi level, and states are counted down to −12 eV, or −17 for Ba 5p. A shell may have gaps between its marks, so its centre is a mean and needn't be a level. Weight in a distant band can pull a mark far out, and the centre too.", "Densities of states are of both spins, and are converged to about 5%, except beside narrow peaks and in dips. Those at the Fermi level are averaged over about 0.1 eV, so beside a steep edge they take in its tail.", "The empty d shell of Ba is projected on for the shares, and not for the counts.", "The d shell of Ba is wide enough to take in part of the neighbours' states, so its weight at the Fermi level can be too high.", "These states are calculated without spin–orbit coupling, which would split Au 5d and Ba 5p."], "caution": "Some of these results are doubtful; see the notes after them.", "values": {"filled_shells": {"Ba 5p": {"electrons_per_atom": 6.0, "centre_eV": -13.1, "lower_mark_eV": -13.2, "upper_mark_eV": -12.1}, "Pd 4d": {"electrons_per_atom": 9.4, "centre_eV": -2.33, "lower_mark_eV": -5.0, "upper_mark_eV": -0.9}, "Au 5d": {"electrons_per_atom": 9.8, "centre_eV": -3.97, "lower_mark_eV": -5.7, "upper_mark_eV": -2.0}}, "states_at_the_fermi_level_per_eV_per_atom": 0.33, "mean_states_per_eV_per_atom_in_ranges_from_the_fermi_level": {"−1.5 to 0 eV": 0.76, "−0.3 to 0 eV": 0.34, "0 to 0.3 eV": 0.29, "0 to 1.5 eV": 0.26}, "shares_at_the_fermi_level_percent": {"Pd 4d": 23, "Au 5d": 19, "Ba 5d": 6, "the rest": 52}, "states_at_the_fermi_level_per_eV_per_atom_of_its_element": {"Ba 5d": 0.24, "Pd 4d": 0.32, "Au 5d": 0.091}}, "structure": {"cell": {"a": 5.664, "b": 13.308, "c": 7.055, "beta": 111.63}, "sites": [["Ba", "2a", 0, 0, 0], ["Pd", "2c", 0, 0, 0.5], ["Pd", "4e", 0.25, 0.25, 0], ["Au", "2d", 0, 0.5, 0.5], ["Au", "8j", 0.1077, 0.388, 0.2205], ["Au", "8j", 0.1441, 0.1766, 0.3461]], "relaxed_in": "r²SCAN", "starting_structure": "a calculated one from the Alexandria database"}, "ground_state": {"method": "r²SCAN", "program": "our DFT code", "energy_above_hull_meV_per_atom": 21, "magnetic_order": "none"}, "notes_on_the_results": {"notes": ["Within 1.5 eV of the Fermi level the density of states, per eV and atom and averaged over about 0.1 eV, is highest (1.63) at the lower end of that range. Within 1.5 eV of the Fermi level it is lowest (0.21) at +0.80 eV.", "The rest of the states lies in shells that aren't named, such as most elements' outer s, or in no orbital, as between the atoms. At the Fermi level it is so large that the named shells are a poor description. Most metals' empty p shells aren't projected on, so their neighbours' counts and shares take in part of that weight."]}, "run_times": {"this_property": ["Our DFT code, r²SCAN single point with density of states, 2 runs (13 atoms, 294 k-points, 1,960-point k-mesh for the density of states): 3.0 to 3.5 min each on 16 vCPUs (Intel Xeon).", "Of these, the runs added for the analysis of the shells (methods run: r²SCAN) used 56 vCPU-minutes.", "Of these, the runs added for the analysis of the Fermi level (methods run: r²SCAN) used 49 vCPU-minutes.", "A calculation may also rest on runs that weren't added for it."]}}